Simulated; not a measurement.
{"film": "amorphous In–Ga–Zn oxide (In:Ga:Zn = 3:2:1)", "defect": "an oxygen vacancy", "method": "Plane-wave PAW DFT in VASP 6.6.1, with the potentials In_d, Ga_d_GW, Zn, O and H, at 450 eV, in a periodic amorphous cell of about 72 metal atoms, made self-consistent at the one k-point (¼, ¼, ¼). Each run begins with a rough one in PBEsol, which in a charged cell gives a BRMIX warning, as it starts from neutral atoms. Every run is a single point at a structure that r²SCAN relaxed in our DFT code, in a cell that a learned potential had quenched. A defect's structure is a minimum from a search about one site. It needn't be the lowest there, nor its charge the stable one. The cell has one defect for about 100 O, and a uniform background cancels any charge. Its O are matched to the perfect film's by the least movement, which also names any vacant site, and a distance from the defect is from the nearest of that site and its H. The O K edge is the absorption of X-rays by one O's 1s electron, in the dipole approximation, as the mean of three polarisations. The cell is made self-consistent, without spin, with a whole 1s electron or half of one taken from that O and from the cell, in the meta-GGA r²SCAN or LAK. With that density held, the empty levels are found at four special k-points. A line's energy is its level, plus the cost in total energy of the whole hole in the same functional, plus one constant for each method, which puts crystalline ZnO's highest peak at 537.6 eV, the median of seven published spectra, which span 1.1 eV. Lines are Gaussians, 1 eV wide at half height, and there are no vibrations or excitations of a second electron. Everything is for 528 to 548 eV. The edge is where the cross-section first reaches 0.25 Mb, the mean energy is weighted by it, and a peak is a maximum that stands out by 3% of the highest. An initial-state shift is the depth of r²SCAN's 1s level with no hole, less the mean in the perfect cell. For that, the levels of the half of the atoms that lie furthest from the defect are aligned with the perfect cell's. The O is the hydroxyl's, or at a vacancy the one within 4 Å whose level the vacancy changes most, up or down. It's compared with the O at the same site of the perfect film. A film's spectrum would be the mean over all its O. The initial-state shifts aren't corrected for the charged defect's periodic images or background. In, Ga and Zn count as bonded to O within 2.65, 2.35 and 2.5 Å, and to H within 2.45, 2.2 and 2.25, and H to O within 1.3.", "film's_making": "The film is modelled by 8 cubic, periodic and stoichiometric cells of 174 atoms, with no surface and no hydrogen of their own. A learned potential cooled each from a melt, at 10 K/ps from 1,900 to 700 K, at no pressure. r²SCAN relaxed the cells to zero pressure, though a cube keeps a shear stress of about 1 GPa, and aged them: it put a vacancy (neutral, and +2) or a proton at each O, or a hydride beside each metal atom, relaxed, undid that and relaxed again, and kept any form that was over 0.04 eV lower with no O–O or metal–metal bond. A wider search can still find lower ones. A sputtered or ALD film isn't made so, and its structure may differ.", "known_errors": "At three sites in r²SCAN with a whole hole, a 3×3×3 mesh in place of the four k-points changed the cross-section by 1% on average, and moved the edge and peaks by at most 0.1 eV, though a faint peak can come or go. No larger cell was tried, and no second code has repeated a spectrum.", "lab_check": "Six measured peaks of crystalline β-Ga₂O₃, In₂O₃ and Mg(OH)₂ were compared with our nearest ones. On the scale that we had fixed beforehand, from the highest peaks of ZnO and MgO, r²SCAN's with a whole hole were 1.0 eV off on average, or 30% of the peaks' spacing, which misses our bar of 15%. That matched different peaks of MgO, so after seeing the spectra we set the scale here on ZnO alone. On it the miss is 0.5 eV (15%) with a whole hole in either functional, which is no fresh test. Half a hole does as well on the oxides, but gives no separate first peak in the hydroxide. The heights weren't checked, and we found no measured spectrum of a film like these or of a defect.", "series": "O K edges: oxygen vacancies in amorphous In–Ga–Zn oxide (In:Ga:Zn = 3:2:1)", "cell": {"name": "cell 3, site 141", "atoms_with_no_defect": "In36 Ga24 Zn12 O102", "side_Å": 12.99, "film's_density_g/cm³": 6.15}, "charge": "+2", "metals_about_the_vacant_site_in_the_perfect_film": "In4", "atoms_within_4_Å_of_the_defect_or_described_below,_by_their_numbers_in_this_cell,_xyz_in_Å": "the vacant site: 0.00 0.00 0.00; In 33: 0.60 -2.03 -1.01; In 23: -1.19 0.56 -2.05; O 159: 0.84 -0.16 -2.38; In 6: -1.98 0.54 1.58; O 88: -2.52 0.59 -0.49; O 95: 2.37 -1.17 -0.23; In 2: 2.53 0.86 0.34; O 165: 1.37 2.23 -0.78; O 77: -1.42 -1.69 -1.76; O 90: -0.90 2.34 1.44; O 156: -0.17 -2.88 0.77; O 79: 1.66 1.36 2.13; O 119: -0.83 -0.25 3.08; Ga 56: 0.34 3.22 0.36; In 32: -0.02 -2.19 2.81; O 93: 1.94 -1.37 2.78; O 131: -0.57 2.41 -2.72; In 16: 1.47 1.95 -2.98", "about_this_form": ["This form is a minimum in r²SCAN, but not in HSE06. Relaxing it in HSE06 in our DFT code led to another structure, with a move of 1.0 Å and a formation energy about 0.3 eV lower. All values here, HSE06's included, are at r²SCAN's structure.", "A wider search in r²SCAN has since found a lower form at this site and charge."], "O": "atom 159", "is": "the most changed O within 4 Å", "neighbours_(and_how_many_O_each_metal_has)": "In at 2.18 Å (5 O), In at 2.26 Å (6 O), In at 2.28 Å (6 O), In at 2.32 Å (5 O)", "from_the_defect_Å": 2.53, "in_the_perfect_film": "In at 2.15 Å (6 O), In at 2.19 Å (6 O), In at 2.24 Å (6 O), In at 2.56 Å (6 O)", "moved_from_there_Å": 0.25, "initial-state_shift_in_r²SCAN_eV": 0.17, "of_which_the_change_from_the_perfect_film_eV": 0.41, "absorption_in_the_perfect_film": {"cross-section_in_Mb_at_every_0.5_eV_from_528_eV": {"r²SCAN, whole hole": "0.00 0.00 0.00 0.00 0.01 0.05 0.18 0.40 0.62 0.85 0.93 0.81 0.61 0.55 0.60 0.67 0.74 0.73 0.74 0.85 0.91 0.83 0.74 0.62 0.48 0.41 0.40 0.39 0.35 0.27 0.23 0.24 0.24 0.25 0.26 0.26 0.26 0.30 0.39 0.46 0.44", "r²SCAN, half a hole": "0.00 0.00 0.00 0.01 0.04 0.13 0.27 0.42 0.64 0.90 0.99 0.82 0.67 0.65 0.68 0.75 0.79 0.82 0.91 1.05 1.10 1.09 0.99 0.77 0.63 0.60 0.58 0.51 0.39 0.31 0.29 0.28 0.27 0.30 0.30 0.28 0.30 0.38 0.46 0.47 0.43", "LAK, whole hole": "0.00 0.00 0.00 0.00 0.01 0.06 0.19 0.40 0.59 0.80 0.89 0.81 0.63 0.58 0.62 0.67 0.70 0.69 0.70 0.81 0.87 0.80 0.71 0.60 0.48 0.41 0.39 0.39 0.35 0.27 0.22 0.23 0.24 0.25 0.26 0.26 0.26 0.30 0.38 0.45 0.44"}, "peaks_in_eV_(and_Mb)": {"r²SCAN, whole hole": "532.9 (0.94), 537.9 (0.92)", "r²SCAN, half a hole": "532.9 (0.99), 538.1 (1.11), 547.3 (0.48)", "LAK, whole hole": "533.0 (0.89), 537.9 (0.87)"}, "edge_eV": {"r²SCAN, whole hole": 531.16, "r²SCAN, half a hole": 530.93, "LAK, whole hole": 531.14}, "mean_energy_eV": {"r²SCAN, whole hole": 538.04, "r²SCAN, half a hole": 538.13, "LAK, whole hole": 538.06}}, "absorption_with_the_defect": {"cross-section_in_Mb_at_every_0.5_eV_from_528_eV": {"r²SCAN, whole hole": "0.00 0.00 0.00 0.00 0.01 0.06 0.24 0.61 0.92 0.97 0.88 0.75 0.59 0.52 0.55 0.56 0.58 0.59 0.54 0.58 0.77 0.81 0.73 0.72 0.64 0.50 0.43 0.42 0.43 0.43 0.40 0.36 0.32 0.30 0.29 0.28 0.27 0.29 0.33 0.39 0.40", "r²SCAN, half a hole": "0.00 0.00 0.00 0.01 0.04 0.15 0.37 0.65 0.87 1.02 1.06 0.88 0.67 0.64 0.67 0.66 0.68 0.64 0.61 0.77 0.92 0.92 0.93 0.91 0.77 0.62 0.56 0.55 0.53 0.50 0.46 0.42 0.39 0.37 0.35 0.33 0.32 0.35 0.41 0.44 0.41", "LAK, whole hole": "0.00 0.00 0.00 0.00 0.02 0.08 0.29 0.65 0.87 0.88 0.84 0.74 0.60 0.52 0.54 0.54 0.54 0.55 0.51 0.56 0.73 0.77 0.70 0.71 0.65 0.51 0.42 0.41 0.43 0.43 0.39 0.34 0.31 0.30 0.29 0.28 0.27 0.28 0.32 0.38 0.40"}, "peaks_in_eV_(and_Mb)": {"r²SCAN, whole hole": "532.3 (0.97), 536.3 (0.59), 538.3 (0.82)", "r²SCAN, half a hole": "532.9 (1.06), 536.0 (0.68), 539.2 (0.94)", "LAK, whole hole": "532.2 (0.89), 536.4 (0.55), 538.3 (0.78), 542.2 (0.44)"}, "edge_eV": {"r²SCAN, whole hole": 531.01, "r²SCAN, half a hole": 530.76, "LAK, whole hole": 530.94}, "mean_energy_eV": {"r²SCAN, whole hole": 538.09, "r²SCAN, half a hole": 538.16, "LAK, whole hole": 538.09}}, "change_from_the_perfect_film_eV": {"edge": {"r²SCAN, whole hole": -0.15, "r²SCAN, half a hole": -0.17, "LAK, whole hole": -0.21}, "mean energy": {"r²SCAN, whole hole": 0.05, "r²SCAN, half a hole": 0.04, "LAK, whole hole": 0.03}}, "run_times": ["r²SCAN ground state, with core levels and field gradients, in VASP, 2 runs (173 to 174 atoms): 541 to 928 s each on 16 vCPUs (AMD EPYC, Intel Xeon).", "r²SCAN single point with a core hole, and its absorption at that density, in VASP, 2 runs (173 to 174 atoms): 1,785 to 2,056 s each on 16 vCPUs (AMD EPYC).", "r²SCAN single point with half a core hole, and its absorption at that density, in VASP, 2 runs (173 to 174 atoms): 2,215 to 2,321 s each on 16 vCPUs (AMD EPYC, Intel Xeon).", "LAK single point with a core hole, and its absorption at that density, in VASP, 2 runs (173 to 174 atoms): 1,878 to 2,058 s each on 16 vCPUs (AMD EPYC, Intel Xeon).", "LAK ground state, with core levels and field gradients, in VASP, 2 runs (173 to 174 atoms): 467 to 927 s each on 16 vCPUs (AMD EPYC)."]}